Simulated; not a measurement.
{"material": "amorphous Zr₉₅Al₅ oxynitride with 18% N", "family": "amorphous high-κ oxides", "design": {"base": "Zr", "second": "Al", "second_percent": 5, "third": null, "third_percent": 0, "fourth": null, "fourth_percent": 0, "nitrogen": 18}, "nominal_atomic_percent": {"Al": 1.78, "N": 11.6, "O": 52.84, "Zr": 33.78}, "method": "One cell of this glass, which learned potentials quenched from the melt and DFT then relaxed. One cell's values scatter about the glass's. Springs kept the hot anions from pairing. So fast a quench leaves more disorder than a real glass has, and the composition may really crystallise or unmix. VASP then calculated the cells in r²SCAN+rVV10 at one k-point, without spin. A cell counts as relaxed if no force is over 0.15 eV/Å. A learned potential proposes how the ions follow a strain or a field, and directions in which it slides are pinned. That can leave one cell's modulus a fifth too high. The moduli are Voigt's averages, an upper bound. Neighbours are counted within 1.32 times the cation's usual distance to its three nearest anions, and their means are over the cations. The mean bond length averages each kind of bond's median. The formation energy is from the elements' crystals and molecules, whose runs had their own cutoff and k-meshes, with no correction. The electrons' responses are plain r²SCAN's. The spectrum is of independent electrons on a finer mesh, with the empty bands raised by HSE06's shift. Tauc's line is fitted where α is 30,000 to 200,000 per cm, and no gap is given where it ends well below the cells' lowest transitions. The index is at 633 nm, from ε∞ in a finite field, with that spectrum's dispersion.", "check_against_measurements": {"summary": "Against measurements on dense films and bulk glasses of oxides and oxynitrides, this method's mean error, and its root-mean-square error in a change, were: density 1% low and 5% (45 cases); Young's modulus 18% low and 21% (29 cases); index 1% high and 3% (34 cases); dielectric constant κ 3% low and 37% (76 cases); Tauc gap 13% low and 23% (31 cases, and 1 with no value). Over amorphous materials of all sorts, they were 1% high and 2% for 50 bond lengths, and 1% high and 13% for 53 coordination numbers. No formation energy or thermal conductivity was compared.", "properties": {"density": {"bar": "met", "least_change_taken_as_resolved": "12%"}, "Young's modulus": {"bar": "missed, with an error in a change of 21% (23% among films), against a bar of 11% and 64% for predicting no change", "least_change_taken_as_resolved": "26%"}, "refractive index": {"bar": "missed, with an error in a change of 4.1% among films, against a bar of 3.5% and 19% for predicting no change", "least_change_taken_as_resolved": "7%"}, "dielectric constant κ": {"bar": "missed, with an error in a change of 37% (45% among films), against a bar of 15% and 90% for predicting no change", "least_change_taken_as_resolved": "57%"}, "Tauc gap": {"bar": "missed, with an error in a change of 23%, against a bar of 9% and 39% for predicting no change", "least_change_taken_as_resolved": "26%"}, "mean bond length": {"bar": "missed, with an error in a change of 2.7% among films, against a bar of 2% and 22% for predicting no change", "least_change_taken_as_resolved": "4%"}, "mean coordination number": {"bar": "missed, with an error in a change of 13% (15% among films), against a bar of 10% and 69% for predicting no change", "least_change_taken_as_resolved": "17%"}}}, "known_limit": "In the comparison with measurements, five of nine films with much La or Zr had a calculated κ of 1.6 to 1.8 times the measured one, though two of LaLuO₃ had a third too little. So a rise in κ that comes from adding either may not be real.", "atoms_in_the_cell": {"Al": 2, "N": 12, "O": 55, "Zr": 35}, "density_g_per_cm3": 5.355, "youngs_modulus_gpa": 139.169, "mean_coordination": 6.108, "mean_bond_length_angstrom": 2.116, "formation_energy_ev_per_atom": -3.22, "bulk_modulus_gpa": 128.764, "shear_modulus_gpa": 52.721, "failures": [], "structure_from_the_learned_potential": {"cubic_cell_side_angstrom": 10.998, "positions_angstrom": {"Al": [[7.314, 9.962, 6.409], [8.755, 8.692, 0.293]], "N": [[8.219, 4.122, 2.682], [7.847, 7.052, 1.032], [9.72, 0.714, 7.732], [10.927, 6.632, 6.33], [7.991, 6.409, 6.198], [0.342, 2.604, 6.205], [3.669, 0.059, 2.057], [2.889, 6.837, 1.217], [5.562, 5.657, 4.841], [10.607, 0.471, 1.958], [7.58, 8.872, 4.705], [10.858, 0.013, 5.231]], "O": [[3.941, 2.058, 5.305], [9.389, 10.251, 10.516], [2.693, 5.097, 6.334], [1.909, 2.717, 9.257], [10.315, 8.541, 8.689], [3.052, 8.6, 2.832], [6.809, 10.919, 10.582], [5.468, 5.708, 1.683], [5.29, 7.968, 3.741], [0.994, 10.909, 9.117], [2.384, 3.936, 0.948], [7.224, 10.661, 8.145], [10.281, 1.799, 10.334], [10.401, 7.843, 0.515], [0.942, 5.233, 10.166], [2.233, 7.289, 9.466], [6.155, 3.214, 4.089], [3.911, 7.877, 6.123], [5.558, 3.595, 6.931], [4.256, 10.411, 8.267], [10.281, 3.723, 8.351], [8.705, 3.587, 5.833], [1.961, 6.619, 3.946], [7.534, 0.706, 5.908], [6.492, 8.45, 7.447], [2.806, 10.527, 4.802], [4.612, 2.118, 9.376], [9.636, 4.332, 0.223], [10.668, 8.498, 3.562], [0.246, 5.959, 2.065], [7.165, 5.72, 8.888], [5.3, 10.297, 5.644], [8.862, 1.337, 3.751], [5.599, 9.341, 1.721], [0.074, 3.242, 1.905], [7.585, 8.286, 9.849], [2.208, 0.768, 7.202], [9.05, 9.074, 6.694], [4.957, 7.993, 10.422], [9.639, 6.15, 9.044], [3.411, 4.536, 3.491], [8.443, 6.552, 3.585], [4.672, 5.16, 9.783], [5.956, 0.447, 3.329], [1.861, 2.382, 3.545], [1.576, 8.887, 6.79], [4.271, 10.632, 10.633], [6.931, 4.351, 10.929], [7.412, 1.912, 1.236], [1.552, 9.312, 0.704], [7.603, 2.667, 8.987], [4.833, 2.399, 1.403], [10.907, 4.588, 4.403], [8.444, 9.542, 1.929], [1.894, 1.275, 0.245]], "Zr": [[6.026, 7.497, 5.663], [8.696, 4.371, 9.499], [3.606, 9.023, 0.793], [8.403, 0.744, 9.404], [2.91, 1.898, 1.872], [7.508, 4.836, 4.674], [10.885, 9.967, 7.328], [5.879, 1.449, 5.029], [3.4, 9.805, 6.603], [0.254, 10.865, 0.125], [0.282, 7.188, 9.774], [4.412, 9.958, 3.637], [10.458, 4.551, 6.352], [4.017, 6.463, 2.984], [9.385, 7.591, 5.127], [6.36, 3.74, 1.785], [5.716, 3.63, 8.876], [4.236, 4.152, 5.429], [3.066, 0.894, 9.318], [0.39, 1.942, 8.177], [7.151, 8.232, 2.739], [8.415, 7.466, 8.069], [2.904, 5.687, 10.574], [5.861, 9.632, 9.343], [9.445, 1.54, 5.783], [9.276, 2.246, 2.026], [1.934, 6.908, 5.969], [1.323, 4.48, 3.094], [1.103, 7.814, 2.22], [5.728, 0.494, 1.231], [1.68, 1.254, 5.237], [9.803, 10.449, 3.394], [6.335, 6.454, 10.686], [9.219, 5.704, 1.781], [0.664, 3.385, 10.917]]}}, "structure_relaxed_by_dft": {"cubic_cell_side_angstrom": 11.002, "positions_angstrom": {"Al": [[7.311, 9.964, 6.423], [8.764, 8.689, 0.284]], "N": [[8.215, 4.128, 2.678], [7.866, 7.051, 1.011], [9.749, 0.717, 7.753], [10.928, 6.655, 6.327], [8.013, 6.402, 6.197], [0.329, 2.607, 6.193], [3.669, 0.056, 2.061], [2.914, 6.853, 1.204], [5.573, 5.67, 4.837], [10.59, 0.47, 1.962], [7.586, 8.868, 4.698], [10.837, 0.001, 5.247]], "O": [[3.933, 2.052, 5.281], [9.407, 10.24, 10.519], [2.709, 5.105, 6.315], [1.909, 2.732, 9.281], [10.315, 8.529, 8.696], [3.062, 8.588, 2.834], [6.828, 10.91, 10.593], [5.485, 5.725, 1.682], [5.297, 7.98, 3.747], [1.018, 10.927, 9.133], [2.38, 3.938, 0.965], [7.235, 10.67, 8.154], [10.276, 1.784, 10.365], [10.41, 7.83, 0.504], [0.925, 5.233, 10.217], [2.249, 7.239, 9.433], [6.139, 3.222, 4.079], [3.91, 7.912, 6.107], [5.577, 3.572, 6.911], [4.251, 10.426, 8.281], [10.311, 3.713, 8.387], [8.694, 3.583, 5.861], [1.961, 6.624, 3.945], [7.545, 0.682, 5.907], [6.491, 8.46, 7.448], [2.779, 10.518, 4.801], [4.612, 2.128, 9.363], [9.621, 4.31, 0.244], [10.662, 8.517, 3.545], [0.265, 5.973, 2.065], [7.182, 5.73, 8.887], [5.293, 10.329, 5.658], [8.862, 1.358, 3.755], [5.592, 9.336, 1.714], [0.071, 3.25, 1.916], [7.601, 8.285, 9.848], [2.2, 0.783, 7.197], [9.036, 9.08, 6.703], [4.97, 8.007, 10.4], [9.666, 6.127, 9.019], [3.412, 4.547, 3.493], [8.452, 6.549, 3.577], [4.685, 5.166, 9.773], [5.962, 0.437, 3.336], [1.851, 2.401, 3.556], [1.582, 8.894, 6.835], [4.289, 10.651, 10.65], [6.913, 4.345, 10.907], [7.415, 1.916, 1.222], [1.552, 9.321, 0.72], [7.617, 2.663, 8.989], [4.838, 2.396, 1.399], [10.885, 4.606, 4.417], [8.423, 9.537, 1.916], [1.889, 1.281, 0.266]], "Zr": [[6.018, 7.505, 5.669], [8.695, 4.372, 9.516], [3.615, 9.02, 0.792], [8.41, 0.748, 9.424], [2.921, 1.911, 1.885], [7.515, 4.824, 4.676], [10.873, 9.958, 7.342], [5.887, 1.448, 5.042], [3.385, 9.834, 6.617], [0.261, 10.863, 0.127], [0.296, 7.171, 9.763], [4.395, 9.968, 3.648], [10.441, 4.572, 6.378], [4.02, 6.473, 2.987], [9.382, 7.603, 5.129], [6.362, 3.744, 1.775], [5.734, 3.63, 8.872], [4.247, 4.14, 5.412], [3.076, 0.886, 9.349], [0.419, 1.949, 8.167], [7.141, 8.207, 2.722], [8.435, 7.463, 8.079], [2.91, 5.659, 10.586], [5.866, 9.643, 9.338], [9.442, 1.542, 5.794], [9.275, 2.263, 2.017], [1.94, 6.921, 5.981], [1.31, 4.482, 3.113], [1.106, 7.831, 2.237], [5.74, 0.489, 1.237], [1.67, 1.252, 5.223], [9.767, 10.458, 3.394], [6.332, 6.465, 10.675], [9.245, 5.726, 1.781], [0.654, 3.374, 10.925]]}}, "run_times": ["melt and quench on the learned potential PET-MAD-S 1.6 (with VASP's single points, to correct its pressure), 6 runs (99 to 104 atoms): 9,101 to 13,857 s each on 4 vCPUs (AMD EPYC).", "r²SCAN+rVV10 relaxation in VASP, 6 runs (99 to 104 atoms): 445 to 602 s each on 16 vCPUs (AMD EPYC, Intel Xeon).", "r²SCAN response to a field in VASP, 4 runs (99 to 104 atoms): 1,074 to 2,718 s each on 16 vCPUs (AMD EPYC, Intel Xeon).", "r²SCAN+rVV10 force constants in VASP, 4 runs (99 to 104 atoms): 508 to 904 s each on 16 vCPUs (AMD EPYC).", "r²SCAN+rVV10 elastic constants in VASP, 6 runs (99 to 104 atoms): 858 to 1,562 s each on 16 vCPUs (AMD EPYC, Intel Xeon).", "HSE06 levels in VASP, 4 runs (99 to 104 atoms): 212 to 371 s each on 16 vCPUs (AMD EPYC, Intel Xeon).", "r²SCAN optical spectrum in VASP, 4 runs (99 to 104 atoms): 671 to 795 s each on 16 vCPUs (AMD EPYC, Intel Xeon)."]}